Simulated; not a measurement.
{"formula": "Y5Si3", "space_group": "P6_3/mcm", "property": "thermal expansion", "method": {"name": "the quasi-harmonic approximation to first order (Grüneisen's relation), by finite displacements in r²SCAN", "program": "The DFT code for the forces and stresses, with our own scripts for the phonons and their sums", "known_error": "In our test of r²SCAN on 24 metals, mostly elements, the mean coefficient near 300 K was typically 10% from the measured one, and nine in ten were within 27%, while along an axis r²SCAN and PBEsol differed by up to 7 × 10⁻⁶/K in seven metals, and by 17 in a layered one."}, "notes": ["The phonons are frozen waves at 2 special wavevectors, in supercells of up to 32 atoms, with the crystal pulled and pushed by up to 0.8%.", "The modes and the stiffness are kept as at 0 K, so above 300 K a real crystal's coefficient usually rises further than these do.", "The full quasi-harmonic approximation, which lets the crystal soften as it swells and here, as a simplification, takes each frequency as a straight line in the strain, is no surer than the first order.", "In our test, a finer set of wavevectors typically moved the Grüneisen parameter of a group of modes by under 0.1, but by up to 0.4, and its mean frequency by up to 6%.", "The listed modes are at the volume of 0 K, and their Grüneisen parameters are for pressure from all sides. A single mode's is less sure than a group's, above all at a low frequency.", "In a metal the axes are much less sure than their mean.", "Left out are defects, melting and other changes of phase, and any anharmonicity beyond the modes' shift with strain.", "A mean coefficient is over the directions, and at one temperature unless a range is named. The bulk moduli are Reuss's bound. Those at 0 and 300 K are the static lattice's at those temperatures' volumes, so they have only the softening that comes from swelling. The modes are grouped by frequency, and their Grüneisen parameters are weighted by heat capacity. Those, the thermal pressures and any compliances are at the volume of 0 K with zero-point motion, and the mean coefficient is the thermal pressure over three times the modulus there."], "caution": "Some of these results are doubtful; see the notes after them.", "values": {"mean_linear_expansion_at_300_K_1e-6_per_K": 9.4, "expansion_by_axis_at_300_K_1e-6_per_K": {"a": 7.2, "b": 7.2, "c": 13.8}, "thermal_pressure_by_axis_at_300_K_MPa_per_K": {"a": 2.0, "b": 2.0, "c": 2.1}, "compliances_at_0_K_per_TPa": {"S11 + S12": 5.11, "S13": -1.44, "S33": 9.18}, "mean_linear_expansion_by_temperature_1e-6_per_K": {"100 K": 6.1, "200 K": 8.7, "300 K": 9.4, "400 K": 9.7, "500 K": 9.8, "700 K": 10.0, "1000 K": 10.2, "1300 K": null}, "mean_linear_expansion_from_300_to_1000_K_1e-6_per_K": 9.9, "fully_quasi_harmonic_expansion_at_300_K_1e-6_per_K": 9.7, "electrons_part_of_expansion_1e-6_per_K": 0.1, "mean_gruneisen_parameter_at_300_K": 1.3, "mean_frequency_by_third_of_the_modes_cm-1": {"lowest": 95, "middle": 155, "highest": 253}, "gruneisen_parameter_by_third_of_the_modes": {"lowest": 1.2, "middle": 1.3, "highest": 1.4}, "part_of_mean_expansion_by_third_of_the_modes_1e-6_per_K": {"lowest": 3.1, "middle": 3.1, "highest": 3.1}, "thermal_pressure_at_300_K_MPa_per_K": 2.1, "zero_point_swelling_percent_of_volume": 0.37, "volume_at_300_K_Å3_per_atom": 24.99, "density_at_300_K_g_per_cm3": 4.39, "static_bulk_modulus_GPa": 74, "bulk_modulus_at_0_K_GPa": 73, "bulk_modulus_at_300_K_GPa": 72, "heat_capacity_at_constant_pressure_at_300_K_J_per_K_mol_atoms": 24.1, "specific_heat_at_300_K_J_per_g_K": 0.365, "electrons_part_of_heat_capacity_J_per_K_mol_atoms": 0.4, "calculated_wavevectors": [{"at": "M", "percent_of_zone": 50.0, "modes_as_cm-1_and_gruneisen_parameter": [[37, -0.1], [70, 1.2], [70, 2.0], [71, 0.6], [76, 1.2], [80, 0.8], [90, 1.4], [93, 1.9], [100, 1.8], [105, 1.4], [106, 1.2], [110, 1.4], [115, 1.0], [115, 0.8], [121, 1.4], [128, 1.5], [128, 1.2], [130, 1.5], [134, 1.3], [135, 1.3], [136, 0.9], [141, 1.6], [143, 1.0], [144, 0.9], [147, 0.9], [154, 0.9], [162, 1.2], [168, 1.2], [179, 1.66], [186, 1.78], [192, 1.89], [200, 1.14], [201, 1.45], [201, 1.66], [204, 0.9], [205, 1.03], [259, 1.48], [261, 1.49], [262, 1.33], [265, 1.69], [267, 1.36], [269, 1.6], [271, 1.28], [272, 1.26], [275, 1.54], [277, 1.44], [279, 1.43], [282, 1.3]]}, {"at": "L", "percent_of_zone": 50.0, "modes_as_cm-1_and_gruneisen_parameter": [[69, 1.5], [69, 1.5], [73, 1.8], [73, 1.8], [83, 1.8], [83, 1.8], [103, 1.2], [103, 1.2], [104, 1.2], [104, 1.2], [112, 0.9], [112, 0.9], [119, 1.0], [119, 1.0], [121, 0.8], [121, 0.8], [126, 0.9], [126, 0.9], [138, 1.2], [138, 1.2], [143, 1.1], [143, 1.1], [150, 1.0], [150, 1.0], [155, 1.2], [155, 1.2], [159, 1.4], [159, 1.4], [170, 1.27], [170, 1.27], [194, 1.78], [194, 1.78], [200, 1.55], [200, 1.55], [202, 1.53], [202, 1.53], [260, 1.48], [260, 1.48], [264, 1.32], [264, 1.32], [266, 1.66], [266, 1.66], [272, 1.28], [272, 1.28], [277, 1.46], [277, 1.46], [280, 1.37], [280, 1.37]]}]}, "measured": ["Measured: density 4.46 g/cm³ (Mn5Si3 type).", "Measured: density 4.5 g/cm³ (D8_8).", "Measured: heat capacity 187.1 J/(mol K) (293.8 K)."], "structure": {"cell": {"a": 8.455, "c": 6.399}, "sites": [["Y", "4d", "1/3", "2/3", 0], ["Y", "6g", 0.2436, 0, 0.25], ["Si", "6g", 0.6062, 0, 0.25]], "relaxed_in": "r²SCAN", "starting_structure": "a calculated one from the Materials Project"}, "ground_state": {"method": "r²SCAN", "program": "dft", "energy_above_hull_meV_per_atom": 0, "magnetic_order": "none"}, "notes_on_the_results": {"notes": ["The wavevectors were chosen by the learned potentials PET-OMAD and PET-MAD, which give 8.6 and 11.5 × 10⁻⁶/K for the mean coefficient, on structures that the potentials relaxed and DFT didn't. In our tests such a set typically missed a denser one's mean coefficient by 1%, and one time in ten by 4%, and an axis by three times as much.", "By 1300 K its length along an axis has changed by over 1.7%, beyond which this first-order theory isn't trusted. At face value, and if the crystal stays solid, its mean coefficient is 10.3 × 10⁻⁶/K at 1300 K, which isn't counted as a result.", "Modes with a negative Grüneisen parameter cancel under 1% of what the rest adds to the mean coefficient.", "In DFT the crystal has no imaginary mode at the wavevectors that were calculated for these numbers, near the volume that zero-point motion gives it. The electrons are smeared by 0.25 eV, which can hide an instability that comes from states near the Fermi level. The crystal is stable throughout the zone in the learned potentials PET-OMAD, PET-MAD and PET-OMat, on structures that the potentials relaxed and DFT didn't.", "A separate calculation of its harmonic spectrum, by frozen waves, found no imaginary mode at its own wavevectors.", "The remaining notes are on the crystal's structure and ground state.", "Learned potentials relaxed some other structures of this formula and put them higher, and DFT didn't calculate them, so one may still be lower."]}, "run_times": {"this_property": ["The learned potential PET-OMAD, relaxation, and quasi-harmonic phonons in supercells (16-atom unit cell): 2.2 min on 4 vCPUs (AMD EPYC).", "The learned potential PET-MAD, relaxation, and quasi-harmonic phonons in supercells (16-atom unit cell): 2.7 min on 4 vCPUs (AMD EPYC).", "The learned potential PET-OMat, relaxation, and quasi-harmonic phonons in supercells (16-atom unit cell): 2.2 min on 4 vCPUs (AMD EPYC).", "r²SCAN single point, 14 runs (16 atoms, 150 k-points): 20 to 26 s each on 4 vCPUs (AMD EPYC), summing to 5.2 min.", "r²SCAN single point, 60 runs (32 atoms): from 29 s to 50 s (both of those: 40 k-points) on 16 vCPUs (AMD EPYC), summing to 38 min.", "Together these used 11 vCPU-hours."]}}